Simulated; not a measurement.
{"formula": "HgCdTe2", "space_group": "Pnma", "property": "electronic permittivity and Born charges", "method": {"name": "HSE06 perturbation theory, with the ions held, on the structure from r²SCAN+rVV10", "program": "dft", "known_error": "In our tests of HSE06 on 19 crystals without moments, the electronic permittivity was typically 2% from the measured one, and at worst 35% too low."}, "notes": ["The structure's stability wasn't tested in HSE06.", "The values leave out spin–orbit coupling.", "The remaining notes are on the crystal's structure and ground state.", "Without spin–orbit coupling, a narrow gap in r²SCAN+rVV10 of a compound of Sb, Te, Hg or Tl can be too wide as well as too narrow.", "With spin–orbit coupling a gap in r²SCAN+rVV10 is usually too narrow, so it needn't be nearer the real one than the gap without."], "caution": "Some of these results are doubtful; see the notes after them.", "structure": {"cell": {"a": 11.419, "b": 4.554, "c": 12.322}, "sites": [["Hg", "4c", 0.1247, 0.25, 0.1047], ["Cd", "4c", 0.045, 0.25, 0.6333], ["Te", "4c", 0.3547, 0.25, 0.0361], ["Te", "4c", 0.5066, 0.25, 0.6458]], "relaxed_in": "r²SCAN+rVV10", "starting_structure": "a calculated one from the Alexandria database"}, "values": {"electronic_permittivity": null, "refractive_index": null, "principal_refractive_indices": null, "birefringence": null, "reflectance_below_the_gap": null, "electronic_polarisability_Å3_per_formula_unit": null, "electronic_permittivity_tensor": null, "born_charges_e": null}, "ground_state": {"method": "r²SCAN+rVV10", "program": "dft", "energy_above_hull_meV_per_atom": 126, "magnetic_order": "none"}, "notes_on_the_results": {"notes": ["Those differ slightly, which adds to the error of any difference between the runs, and can by itself fail a check.", "The numbers that follow are only as calculated, and are too unsure to count as results. The response to a field didn't converge with the k-points of our usual mesh, and no finer one was run.", "Electronic permittivity ε∞, with the ions held: 6.67 along a, 7.84 along b and 5.72 along c, with a mean of 6.74. Well below the gap and above the vibrations, the mean gives a refractive index of 2.597, and the birefringence is 0.407.", "Born charges in e, as means over directions: Hg +2.29 (principal values +0.83, +2.97 and +3.08), Cd +2.09 (principal values +1.28, +2.16 and +2.82), Te1 −2.19 (principal values −2.90, −2.27 and −1.39), Te2 −2.19 (principal values −2.86, −2.30 and −1.42).", "Where the gap without exact exchange is narrow or closed, as it is here, HSE06's electronic permittivity can be far off.", "The remaining notes are on the crystal's structure and ground state.", "Another structure of this formula, one from the Materials Project in space group R3m, lies 122 meV per atom below the crystal.", "The ground state's band edges weren't searched for again with spin–orbit coupling, so its gap with that may be too wide."]}, "run_times": {"this_property": ["HSE06 single point (16 atoms, 12 k-points): 40 s on 16 vCPUs (Intel Xeon).", "HSE06 DFPT permittivity and Born charges with their ground state (16 atoms, 12 k-points): 31 min on 32 vCPUs (Intel Xeon).", "r²SCAN DFPT permittivity and Born charges with their ground state (16 atoms, 12 k-points): 4.5 min on 16 vCPUs (Intel Xeon).", "r²SCAN DFPT permittivity and Born charges with their ground state (16 atoms, 72 k-points, further k-points of its own for the field's response): 2.0 min on 16 vCPUs (AMD EPYC).", "Together these used 18 vCPU-hours."]}}